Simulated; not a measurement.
{"formula": "BaYbCo4O7", "space_group": "Pna2_1", "property": "relaxed structure and formation energy", "method": {"name": "r²SCAN+U (U = 2.3 eV on Co)", "program": "dft", "known_error": "On oxides and halides with a U in our tests, it missed measured formation enthalpies by 0.03 eV per atom and volumes by 1% on average."}, "notes": ["A learned potential took the relaxation's first steps, and DFT finished it. No distortion of lower symmetry was looked for, except any that an order of spins or orbitals brings, so the crystal may be unstable against one.", "The hull is built from a list of measured and predicted phases of these elements, in the same method. Most of those were relaxed by a learned potential and then loosely by DFT, which in a few left the potential's cell as it was.", "The energies of the metals with a U, and of O₂, F₂ and Cl₂, each have a shift that is fitted to measured formation enthalpies.", "A label such as Co1 counts that element's sites, in the structure's order.", "The formation energy is relative to bcc Ba, fcc Yb, Co's fitted energy and O₂'s fitted energy.", "r²SCAN binds trivalent Yb too weakly, by about 0.6 eV for each Yb atom beyond its usual error, and divalent YbCl₂ by 0.4, in our tests against measurement. It also puts Yb's filled 4f levels too high, which narrows the gap of a compound of divalent Yb or closes it.", "Beside the open 4f shell of trivalent Ce, Eu or Yb, the gap in r²SCAN+U usually opens at the 4f levels, and was 4 to 8 times too narrow in our tests on five oxides.", "r²SCAN+U can choose the wrong magnetic order, or give one to a crystal that really has none."], "caution": "Some of these results are doubtful; see the notes after them.", "values": {"formation_energy_eV_per_atom": -1.97, "energy_above_hull_meV_per_atom": 1, "band_gap_eV": 0.64, "gap_is_direct": true, "least_direct_gap_eV": 0.64, "density_g_per_cm3": 6.26, "volume_Å3_per_atom": 13.43, "magnetic_order": "antiferromagnetic", "kind_of_order_is_decided_in_this_method": true, "net_moment_μB_per_formula_unit": 0.0, "dimensions_of_bonding": 3, "is_polar": true, "nearest_neighbours_Å": {"Co–O": 1.85, "Yb–O": 2.18, "Ba–O": 2.78}, "neighbours": {"Ba": "12 O at 2.78 to 3.54 Å [BaO₁₂ anticuboctahedron]", "Yb": "6 O at 2.18 to 2.30 Å [YbO₆ octahedron, angles 83 to 103°]", "Co1": "4 O (1 at 1.85, 1 at 1.86 and 2 at 1.88 Å) [CoO₄ tetrahedron, angles 104 to 116°]", "Co2, Co3 and Co4": "4 O at 1.93 to 1.99 Å [CoO₄ tetrahedron, angles 105 to 119°]", "O1": "4 Co (1 at 1.88 and 3 at 1.99 Å)", "O2 and O4": "2 Co at 1.86 to 1.96 Å (107 to 112° apart), 1 Yb at 2.18 to 2.27 Å and 2 Ba at 3.04 to 3.15 Å", "O3 and O5": "2 Co at 1.85 to 1.97 Å (107 to 110° apart), 1 Yb at 2.29 to 2.30 Å and 1 Ba at 2.78 to 2.81 Å", "O6 and O7": "2 Co at 1.93 to 1.94 Å (102 to 105° apart), 1 Yb at 2.20 to 2.21 Å and 2 Ba (1 at 2.78 to 2.81 and 1 at 3.49 to 3.52 Å)"}, "shortest_distances_of_other_pairs_Å": {"Co–Co": 3.02, "Ba–Co": 3.56, "Yb–Co": 3.61, "Ba–Yb": 3.77}, "lowest_mixture_of_other_formulas": [{"formula": "BaYb2CoO5", "space_group": "Pnma", "share_of_atoms": 0.346, "formation_energy_eV_per_atom": -2.92, "structure_is_from": "the Materials Project"}, {"formula": "CoO", "space_group": "P6_3mc", "share_of_atoms": 0.321, "formation_energy_eV_per_atom": -1.233, "structure_is_from": "the Materials Project"}, {"formula": "Co3O4", "space_group": "Fd-3m", "share_of_atoms": 0.179, "formation_energy_eV_per_atom": -1.309, "structure_is_from": "the Materials Project"}, {"formula": "Ba6Co5O13", "space_group": "C2", "share_of_atoms": 0.154, "formation_energy_eV_per_atom": -2.142, "structure_is_from": "our own calculations"}], "energy_above_that_mixture_meV_per_atom": 1}, "measured": ["Measured at an unlisted temperature: a = 10.893 Å, b = 6.251 Å and c = 10.187 Å (Huq et al., Journal of Solid State Chemistry 179, 1136, 2006; COD 1528593). The relaxed volume is 0.7% larger. In the measured cell, the relaxed fractional coordinates put every atom within 0.14 Å of its measured place.", "Measured: volume 13.34 Å³/atom (diffraction)."], "structure": {"cell": {"a": 10.911, "b": 6.316, "c": 10.131}, "sites": [["Ba", "4a", 0.157, -0.0041, 0], ["Yb", "4a", 0.1681, 0.003, 0.3715], ["Co", "4a", 0.0003, 0.5018, 0.9406], ["Co", "4a", 0.0836, 0.7502, 0.6828], ["Co", "4a", 0.0882, 0.2424, 0.6925], ["Co", "4a", 0.1741, 0.4979, 0.1887], ["O", "4a", -0.0025, 0.497, 0.7547], ["O", "4a", 0.0029, 1.005, 0.2498], ["O", "4a", 0.058, 0.7608, 0.492], ["O", "4a", 0.0893, 0.2654, 0.4993], ["O", "4a", 0.1611, 0.5557, -0.0021], ["O", "4a", 0.2436, 0.2234, 0.784], ["O", "4a", 0.2442, 0.2195, 0.2209]], "relaxed_in": "r²SCAN+U (U = 2.3 eV on Co)", "before_relaxation": {"source": "a measured one from the Crystallography Open Database", "space_group": "Pna2_1", "cell": {"a": 10.893, "b": 6.251, "c": 10.187}, "sites": [["Ba", "4a", 0.1667, 0, 0], ["Yb", "4a", 0.1687, 0.0034, 0.3731], ["Co", "4a", 0.0022, 0.4893, 0.9393], ["Co", "4a", 0.0835, 0.7568, 0.6833], ["Co", "4a", 0.0865, 0.2417, 0.6875], ["Co", "4a", 0.1731, 0.5097, 0.1878], ["O", "4a", 0.0025, 0.491, 0.7478], ["O", "4a", 0.0081, 0.9886, 0.2465], ["O", "4a", 0.065, 0.7694, 0.4977], ["O", "4a", 0.1014, 0.2706, 0.4953], ["O", "4a", 0.1631, 0.5445, 0.0015], ["O", "4a", 0.2448, 0.2269, 0.7761], ["O", "4a", 0.2496, 0.2205, 0.2201]]}}, "notes_on_the_results": {"notes": ["Through its 12 O, Ba shares faces with 4 Yb, edges with 12 Co, and corners with 12 Ba. Through its 6 O, Yb shares faces with 4 Ba, and corners with 12 Co. Through its 4 O, each Co shares edges with 3 Ba, and corners with 3 Yb and 6 Co (Co–O–Co 102 to 112°).", "The CoO in the mixture lies 4 meV per atom below its usual form, which is in space group Fm-3m (COD 1533087).", "Another structure of this formula, one from the Materials Project in space group Cc, lies 2 meV per atom above the crystal, which counts as a tie, and has nearly the same volume.", "The relaxed crystal is itself among the listed phases, one from the Materials Project, and the Materials Project or the COD lists a sample in its space group.", "Occupations of the d shells' natural orbitals, out of 1 for each spin, with U = 2.3 eV on Co: Co1, majority 1.00 × 2, 0.99 × 3 and minority 1.00, 0.32, 0.30, 0.23, 0.19; Co2, majority 1.00, 0.99 × 2, 0.98 × 2 and minority 0.99 × 2, 0.13 × 2, 0.11; Co3, majority 0.99 × 4, 0.98 and minority 0.99 × 2, 0.13, 0.11 × 2; Co4, majority 0.99 × 4, 0.98 and minority 0.99 × 2, 0.12 × 2, 0.11.", "The electrons with a U may settle in several states, and the search for others didn't end, so a lower one may have been missed.", "The band gap is direct, at the zone-boundary point k = (0.5, 0, 0). The conduction bands are as low at a point near k = (0.11, 0.29, 0), to within 0.01 eV. Here k is in the reciprocal axes of the conventional cell.", "Its bands and formation energy have no values with spin–orbit coupling, since the run with it ended with other moments than the run without, which may or may not be the coupling's doing. In r²SCAN+U their gaps are 0.13 eV with it and 0.64 eV without it, on their own k-mesh."]}, "run_times": {"relaxation_and_ground_state": ["The learned potential PET-OMat, first guess at the structure, which DFT may not use (52 atoms): 14 s on 4 vCPUs (AMD EPYC).", "r²SCAN+U single point, 31 runs (spin-polarised): from 3.9 min to 68 min (both of those: 52 atoms, 24 k-points, light settings) on 32 vCPUs, summing to 11 h.", "r²SCAN+U single point, 71 runs (52 atoms): from 4.7 min (24 k-points, light settings) to 31 min (60 k-points, spin-polarised) on 16 vCPUs, summing to 15 h.", "r²SCAN+U search for the lowest filling of the orbitals (52 atoms, 4 k-points, spin-polarised, light settings): 17 min on 16 vCPUs (Intel Xeon).", "r²SCAN+U relaxation, 4 runs (52 atoms, 45 k-points, spin-polarised): from 39 min (10 steps) to 1.7 h (9 steps) on 16 vCPUs, summing to 5.1 h.", "r²SCAN+U single point, with its SCF unconverged, 16 runs (52 atoms, spin-polarised): from 14 min to 35 min (both of those: 24 k-points, light settings) on 16 vCPUs, summing to 5.9 h.", "r²SCAN+U search for the lowest filling of the orbitals, with its SCF unconverged (52 atoms, 4 k-points, spin-polarised, light settings): 5.5 min on 4 vCPUs (AMD EPYC).", "r²SCAN+U single point with band energies, 3 runs (52 atoms, 60 k-points, spin-polarised): from 29 min (bands at 26 k-points) to 47 min (bands at 89 k-points) on 16 vCPUs, summing to 1.9 h.", "r²SCAN+U single point with band energies (52 atoms, 24 k-points, bands at 16 k-points, spin-polarised): 7.5 min on 32 vCPUs (AMD EPYC).", "r²SCAN+U single point with band energies, with its SCF unconverged (52 atoms, 24 k-points, bands at 16 k-points, spin-polarised): 21 min on 16 vCPUs (Intel Xeon).", "r²SCAN+U+SOC single point with band energies, with its SCF unconverged (52 atoms, 24 k-points, bands at 16 k-points): 36 min on 32 vCPUs (AMD EPYC).", "r²SCAN+U+SOC single point with band energies (52 atoms, 24 k-points, bands at 16 k-points): 64 min on 32 vCPUs (AMD EPYC).", "Together these used 875 vCPU-hours."]}}